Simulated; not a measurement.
{"formula": "CuGa2GeO6", "space_group": "P1", "property": "relaxed structure and formation energy", "method": {"name": "r²SCAN", "program": "dft", "known_error": "On oxides and halides in our tests, it missed measured formation enthalpies by 0.07 eV per atom and volumes by 1% on average. Its competing phases and elements may have used any of our builds. Put on one zero, their energies agreed within 0.13 meV per atom in nine of ten, but about one magnetic run in fifty ended in another state."}, "notes": ["A learned potential took the relaxation's first steps, and DFT finished it. No distortion of lower symmetry was looked for, except any that an order of spins or orbitals brings, so the crystal may be unstable against one.", "The hull is built from a list of measured and predicted phases of these elements, in the same method. Most of those were relaxed by a learned potential and then loosely by DFT, which in a few left the potential's cell as it was.", "In our tests the cohesive energies of 22 transition metals missed by 0.4 eV per atom on average, and a compound carries its elements' errors in proportion.", "A label such as Ga1 counts that element's sites, in the structure's order.", "Our list of phases has no other structure of this formula, so none was compared.", "r²SCAN can choose the wrong magnetic order, or give one to a crystal that really has none."], "caution": "Some of these results are doubtful; see the notes after them.", "structure": {"cell": {"a": 4.879, "b": 5.022, "c": 5.213, "alpha": 63.63, "beta": 89.81, "gamma": 61.82}, "sites": [["Cu", "1a", 0, 0, 0], ["Ga", "1a", 0.2104, 0.5685, 0.629], ["Ga", "1a", 0.732, 0.5448, 0.1474], ["Ge", "1a", 0.5086, 0.9803, 0.5286], ["O", "1a", 0.1252, 0.0884, 0.3163], ["O", "1a", 0.3, 0.1045, 0.8032], ["O", "1a", 0.4506, 0.4206, 0.3499], ["O", "1a", 0.5753, 0.5333, 0.8003], ["O", "1a", 0.7937, 0.7896, 0.3211], ["O", "1a", 0.906, 0.7778, 0.8173]], "relaxed_in": "r²SCAN", "before_relaxation": {"source": "a calculated one from the Alexandria database", "space_group": "R3", "cell": {"a": 5.058, "c": 13.667}, "sites": [["Cu", "3a", 0, 0, 0], ["Ga", "3a", 0, 0, 0.2128], ["Ga", "3a", 0, 0, 0.7182], ["Ge", "3a", 0, 0, 0.5118], ["O", "9b", 0.0097, 0.3545, 0.7805], ["O", "9b", 0.049, 0.6806, 0.274]]}}, "values": {"formation_energy_eV_per_atom": -1.68, "energy_above_hull_meV_per_atom": 63, "cohesive_energy_eV_per_atom": 4.73, "band_gap_eV": 1.03, "gap_is_direct": false, "least_direct_gap_eV": 1.13, "density_g_per_cm3": 6.34, "volume_Å3_per_atom": 9.74, "magnetic_order": "ferromagnetic", "kind_of_order_is_decided_in_this_method": false, "net_moment_μB_per_formula_unit": 1.0, "dimensions_of_bonding": 3, "is_polar": true, "nearest_neighbours_Å": {"Ge–O": 1.85, "Ga–O": 1.89, "Cu–O": 1.93}, "neighbours": {"Cu": "6 O at 1.93 to 2.43 Å [CuO₆ octahedron, uneven bonds, angles 76 to 105°]", "Ga1": "6 O at 1.89 to 2.20 Å [GaO₆ octahedron, uneven bonds, angles 77 to 106°]", "Ga2": "6 O (5 at 1.90 to 2.05 and 1 at 2.35 Å)", "Ge": "6 O at 1.85 to 1.96 Å [GeO₆ octahedron, angles 79 to 100°]", "O1 and O2": "1 Ge at 1.88 to 1.91 Å, 2 Ga (1 at 1.90 to 1.94 and 1 at 2.20 to 2.35 Å) and 1 Cu at 1.93 to 2.05 Å", "O3 and O4": "1 Ge at 1.85 to 1.91 Å, 2 Ga at 1.89 to 2.04 Å and 1 Cu at 2.20 to 2.43 Å", "O5 and O6": "1 Ge at 1.92 to 1.96 Å, 2 Ga at 1.93 to 2.06 Å and 1 Cu at 1.95 to 2.09 Å"}, "shortest_distances_of_other_pairs_Å": {"Ga–Ge": 2.81, "Cu–Ga": 2.85, "Cu–Ge": 3.49, "Ga–Ga": 3.51}, "lowest_mixture_of_other_formulas": [{"formula": "Ga2O3", "space_group": "C2/m", "share_of_atoms": 0.5, "formation_energy_eV_per_atom": -2.087, "structure_is_from": "the Materials Project"}, {"formula": "GeO2", "space_group": "P4_2/mnm", "share_of_atoms": 0.3, "formation_energy_eV_per_atom": -1.818, "structure_is_from": "the Materials Project"}, {"formula": "CuO", "space_group": "C2/c", "share_of_atoms": 0.2, "formation_energy_eV_per_atom": -0.771, "structure_is_from": "the Materials Project"}], "energy_above_that_mixture_meV_per_atom": 63}, "notes_on_the_results": {"notes": ["The crystal's relaxation began in space group R3 with 10 atoms in the primitive cell, and didn't keep that symmetry.", "Through its 6 O, Cu shares a face with 1 Ga, edges with 3 Ga, and corners with 3 Ga and 6 Ge. Through its 6 O, Ga1 shares a face with 1 Cu, edges with 3 Ge, and corners with 3 Cu and 6 Ga (Ga–O–Ga 123 to 139°). Through its 6 O, Ga2 shares a face with 1 Ge, edges with 3 Cu, and corners with 6 Ga (Ga–O–Ga 123 to 139°) and 3 Ge. Through its 6 O, Ge shares a face with 1 Ga, edges with 3 Ga, and corners with 6 Cu and 3 Ga.", "The formation energy is relative to fcc Cu, α-Ga, diamond Ge and O₂ molecules.", "The magnetic order is undecided, since the lowest states are too close to rank with confidence.", "The starting structure's symmetry leaves electrons in a partly filled degenerate level, so strains that split it were tried too, and led to this state.", "The band gap is indirect, from Γ to a point near k = (0.25, 0.26, 0.52). Both edges of the gap belong to the minority spin. The least direct gap within one spin lies at a point near k = (0.14, 0.49, 0.44). Here k is in the reciprocal axes of the conventional cell.", "Without a U, the gap in r²SCAN of a compound with moments on an open d shell can be several times too narrow."]}, "run_times": {"relaxation_and_ground_state": ["The learned potential PET-MAD, first guess at the structure, which DFT may not use (10 atoms): 12 s on 4 vCPUs (Intel Xeon).", "r²SCAN single point, 11 runs (10 atoms): from 11 s (6×6×6 k-mesh, light settings) to 36 s (5×5×5 k-mesh, spin-polarised, light settings) on 4 vCPUs (Intel Xeon), summing to 4.5 min.", "r²SCAN single point, 15 runs (spin-polarised): from 8 s (20 atoms, 72 k-points, light settings) to 2.1 min (40 atoms, 108 k-points) on 16 vCPUs, summing to 9.7 min.", "r²SCAN relaxation, 4 runs (spin-polarised): from 19 s (10 atoms, 432 k-points, 5 steps) to 3.0 min (40 atoms, 48 k-points, 10 steps) on 16 vCPUs (Intel Xeon), summing to 6.0 min.", "r²SCAN single point with band energies, 2 runs (10 atoms, 432 k-points, spin-polarised): 44 s (bands at 45 k-points) and 55 s (bands at 324 k-points) on 16 vCPUs (Intel Xeon).", "Together these used 4.9 vCPU-hours."]}}